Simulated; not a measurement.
{"material": "amorphous Ta₀.₆Y₀.₄O₂.₁ on 4H-SiC", "family": "amorphous insulators on GaN and silicon carbide", "design": {"channel": "4H-SiC", "host": "Ta", "guest": "Y", "share": 0.4, "nitrogen": 0}, "what": "one periodic stack of amorphous Ta₀.₆Y₀.₄O₂.₁ and 4H-SiC(0001), with two interfaces", "formula": "Ta18Y12C120H24O75Si120", "method": "Quenched from the melt with the learned potential PET-MAD, and partly relaxed in r²SCAN with the channel's inner planes held. The barriers use this stack's line-up, HSE06 edges for the channel, and dielectric-dependent PBE0 edges for the vibrating glass. The channel is two mirrored halves, whose backs are capped with hydrogen and face each other across a gap.", "check_against_measurements": {"summary": "Barriers for holes were compared with 18 photoemission values from three groups, mostly of simple oxides on GaN. A change of insulator within one group's values was 0.63 eV off, against 1.03 eV for predicting no change, but among the metal oxides alone it was hardly better than predicting no change. Barriers for electrons failed the same check (1.6 eV off, no better than no change), and oxynitrides, the interface's own dipole and the other properties are unchecked.", "properties": {"barrier for holes": {"bar": "missed, with an error in a change of 0.63 eV, where 0.5 was allowed and predicting no change gives 1.03", "least_change_taken_as_resolved": "0.65 eV"}}, "failed": {"barrier for electrons": "an error in a change of 1.63 eV, against a bar of 0.50 and 1.60 for predicting no change"}}, "known_limit": "Against 12 measured cases on GaN and SiC, ten of this method's conduction edges were within about 0.8 eV, as often high as low. MgO's was about 3 eV too low, and that of an oxide of Al and Ti 1.5 eV too high. So a change in the barrier for electrons between insulators was no better than predicting none.", "caveats": ["By our own rule, a cell is partly crystallised if its cations' strongest Bragg peak is over half a perfect crystal's. Glassy ones have 0.15 to 0.4 of it, and some lie between.", "The hybrid's gaps of these glasses can miss those of real films by about 2 eV either way. Silica's is 9.9 eV against a measured 8.9 (Afanas'ev and Stesmans, 2000), and MgO's barriers on GaN are 2.3 eV for holes and 0.1 for electrons, against a measured 1.2 and 2.8 (Supardan and colleagues, 2019)."], "quench_ps": 13.8, "partly_crystallised": false, "strongest_bragg_peak_of_the_cations": 0.328, "barriers_ev": {"electrons": 0.508, "holes": 2.112}, "r2scan_gap_at_one_k_point_ev": 2.422, "largest_force_left_ev_angstrom": 0.377, "structure_from_learned_potential": {"lattice_angstrom": [[9.228, 5.328, 0.0], [-9.228, 5.328, 0.0], [0.0, 0.0, 44.277]], "sites_fractional": [["Si", 0.9967, 0.5018, 0.6185], ["Si", 0.163, 0.835, 0.6219], ["Si", 0.9998, 0.0028, 0.6184], ["Si", 0.1634, 0.3445, 0.6224], ["Si", 0.3453, 0.6736, 0.6206], ["Si", 0.3351, 0.1742, 0.6185], ["Si", 0.5003, 0.5024, 0.6171], ["Si", 0.6718, 0.8376, 0.6159], ["Si", 0.5019, 0.0066, 0.6192], ["Si", 0.6683, 0.337, 0.6174], ["Si", 0.8289, 0.6632, 0.6182], ["Si", 0.8319, 0.1621, 0.6203], ["C", 0.1711, 0.6702, 0.6075], ["C", 0.3312, 0.0022, 0.6061], ["C", 0.1671, 0.1749, 0.6068], ["C", 0.3318, 0.5023, 0.6054], ["C", 0.5036, 0.8406, 0.6047], ["C", 0.5015, 0.3363, 0.6037], ["C", 0.6662, 0.668, 0.6032], ["C", 0.8361, 0.0032, 0.6031], ["C", 0.669, 0.1693, 0.6051], ["C", 0.8334, 0.5016, 0.6033], ["C", 0.9984, 0.8335, 0.6056], ["C", 0.9965, 0.3335, 0.6059], ["Si", 0.1679, 0.6677, 0.5632], ["Si", 0.3324, 0.9998, 0.5627], ["Si", 0.1668, 0.169, 0.5629], ["Si", 0.3321, 0.4999, 0.5625], ["Si", 0.5001, 0.8346, 0.562], ["Si", 0.5002, 0.3337, 0.5615], ["Si", 0.6668, 0.6668, 0.5613], ["Si", 0.8339, 0.0009, 0.5614], ["Si", 0.6674, 0.1669, 0.5622], ["Si", 0.8334, 0.5001, 0.5614], ["Si", 0.9999, 0.8332, 0.5625], ["Si", 0.9993, 0.3328, 0.5627], ["C", 0.1667, 0.5, 0.548], ["C", 0.3333, 0.8333, 0.548], ["C", 0.1667, 1.0, 0.548], ["C", 0.3333, 0.3333, 0.548], ["C", 0.5, 0.6667, 0.548], ["C", 0.5, 0.1667, 0.548], ["C", 0.6667, 0.5, 0.548], ["C", 0.8333, 0.8333, 0.548], ["C", 0.6667, 1.0, 0.548], ["C", 0.8333, 0.3333, 0.548], ["C", 0.0, 0.6667, 0.548], ["C", 0.0, 0.1667, 0.548], ["Si", 0.1667, 0.5, 0.5052], ["Si", 0.3333, 0.8333, 0.5052], ["Si", 0.1667, 1.0, 0.5052], ["Si", 0.3333, 0.3333, 0.5052], ["Si", 0.5, 0.6667, 0.5052], ["Si", 0.5, 0.1667, 0.5052], ["Si", 0.6667, 0.5, 0.5052], ["Si", 0.8333, 0.8333, 0.5052], ["Si", 0.6667, 1.0, 0.5052], ["Si", 0.8333, 0.3333, 0.5052], ["Si", 0.0, 0.6667, 0.5052], ["Si", 0.0, 0.1667, 0.5052], ["C", 0.1667, 0.6667, 0.491], ["C", 0.3333, 0.0, 0.491], ["C", 0.1667, 0.1667, 0.491], ["C", 0.3333, 0.5, 0.491], ["C", 0.5, 0.8333, 0.491], ["C", 0.5, 0.3333, 0.491], ["C", 0.6667, 0.6667, 0.491], ["C", 0.8333, 0.0, 0.491], ["C", 0.6667, 0.1667, 0.491], ["C", 0.8333, 0.5, 0.491], ["C", 0.0, 0.8333, 0.491], ["C", 0.0, 0.3333, 0.491], ["Si", 0.1667, 0.6667, 0.4483], ["Si", 0.3333, 0.0, 0.4483], ["Si", 0.1667, 0.1667, 0.4483], ["Si", 0.3333, 0.5, 0.4483], ["Si", 0.5, 0.8333, 0.4483], ["Si", 0.5, 0.3333, 0.4483], ["Si", 0.6667, 0.6667, 0.4483], ["Si", 0.8333, 0.0, 0.4483], ["Si", 0.6667, 0.1667, 0.4483], ["Si", 0.8333, 0.5, 0.4483], ["Si", 0.0, 0.8333, 0.4483], ["Si", 0.0, 0.3333, 0.4483], ["C", 1.0, 0.5, 0.4342], ["C", 0.1667, 0.8333, 0.4342], ["C", 0.0, 0.0, 0.4342], ["C", 0.1667, 0.3333, 0.4342], ["C", 0.3333, 0.6667, 0.4342], ["C", 0.3333, 0.1667, 0.4342], ["C", 0.5, 0.5, 0.4342], ["C", 0.6667, 0.8333, 0.4342], ["C", 0.5, 1.0, 0.4342], ["C", 0.6667, 0.3333, 0.4342], ["C", 0.8333, 0.6667, 0.4342], ["C", 0.8333, 0.1667, 0.4342], ["Si", 1.0, 0.5, 0.3915], ["Si", 0.1667, 0.8333, 0.3915], ["Si", 0.0, 0.0, 0.3915], ["Si", 0.1667, 0.3333, 0.3915], ["Si", 0.3333, 0.6667, 0.3915], ["Si", 0.3333, 0.1667, 0.3915], ["Si", 0.5, 0.5, 0.3915], ["Si", 0.6667, 0.8333, 0.3915], ["Si", 0.5, 1.0, 0.3915], ["Si", 0.6667, 0.3333, 0.3915], ["Si", 0.8333, 0.6667, 0.3915], ["Si", 0.8333, 0.1667, 0.3915], ["C", 0.1667, 0.6667, 0.3772], ["C", 0.3333, 0.0, 0.3772], ["C", 0.1667, 0.1667, 0.3772], ["C", 0.3333, 0.5, 0.3772], ["C", 0.5, 0.8333, 0.3772], ["C", 0.5, 0.3333, 0.3772], ["C", 0.6667, 0.6667, 0.3772], ["C", 0.8333, 0.0, 0.3772], ["C", 0.6667, 0.1667, 0.3772], ["C", 0.8333, 0.5, 0.3772], ["C", 0.0, 0.8333, 0.3772], ["C", 0.0, 0.3333, 0.3772], ["H", 0.1667, 0.6667, 0.3531], ["H", 0.3333, 0.0, 0.3531], ["H", 0.1667, 0.1667, 0.3531], ["H", 0.3333, 0.5, 0.3531], ["H", 0.5, 0.8333, 0.3531], ["H", 0.5, 0.3333, 0.3531], ["H", 0.6667, 0.6667, 0.3531], ["H", 0.8333, 0.0, 0.3531], ["H", 0.6667, 0.1667, 0.3531], ["H", 0.8333, 0.5, 0.3531], ["H", 0.0, 0.8333, 0.3531], ["H", 0.0, 0.3333, 0.3531], ["Si", 0.9957, 0.4943, 0.0006], ["Si", 0.1699, 0.8406, 0.9993], ["Si", 0.9969, 0.9974, 0.9974], ["Si", 0.1661, 0.3355, 0.001], ["Si", 0.3288, 0.6686, 0.999], ["Si", 0.3378, 0.1738, 0.9979], ["Si", 0.4954, 0.5044, 0.0012], ["Si", 0.6663, 0.839, 0.9984], ["Si", 0.504, 0.0041, 0.9997], ["Si", 0.6658, 0.3407, 0.9997], ["Si", 0.8403, 0.669, 0.9986], ["Si", 0.8352, 0.167, 0.0021], ["C", 0.1628, 0.6679, 0.0133], ["C", 0.3377, 0.0063, 0.013], ["C", 0.167, 0.1664, 0.0123], ["C", 0.3304, 0.5037, 0.015], ["C", 0.4988, 0.8349, 0.0134], ["C", 0.4992, 0.3378, 0.0144], ["C", 0.6692, 0.6711, 0.0121], ["C", 0.8327, 0.9996, 0.0143], ["C", 0.6682, 0.1719, 0.0136], ["C", 0.8332, 0.501, 0.0142], ["C", 0.0023, 0.8363, 0.0139], ["C", 0.9997, 0.3326, 0.0156], ["Si", 0.1658, 0.667, 0.0564], ["Si", 0.334, 0.0013, 0.0563], ["Si", 0.1667, 0.166, 0.0559], ["Si", 0.3327, 0.5008, 0.0572], ["Si", 0.4999, 0.8335, 0.0564], ["Si", 0.4995, 0.3338, 0.0569], ["Si", 0.6677, 0.6681, 0.056], ["Si", 0.8333, 0.9993, 0.0567], ["Si", 0.6667, 0.1677, 0.0567], ["Si", 0.8333, 0.5004, 0.0568], ["Si", 0.0004, 0.8339, 0.0564], ["Si", 0.0001, 0.3332, 0.0576], ["C", 0.1667, 0.5, 0.071], ["C", 0.3333, 0.8333, 0.071], ["C", 0.1667, 1.0, 0.071], ["C", 0.3333, 0.3333, 0.071], ["C", 0.5, 0.6667, 0.071], ["C", 0.5, 0.1667, 0.071], ["C", 0.6667, 0.5, 0.071], ["C", 0.8333, 0.8333, 0.071], ["C", 0.6667, 1.0, 0.071], ["C", 0.8333, 0.3333, 0.071], ["C", 0.0, 0.6667, 0.071], ["C", 0.0, 0.1667, 0.071], ["Si", 0.1667, 0.5, 0.1137], ["Si", 0.3333, 0.8333, 0.1137], ["Si", 0.1667, 1.0, 0.1137], ["Si", 0.3333, 0.3333, 0.1137], ["Si", 0.5, 0.6667, 0.1137], ["Si", 0.5, 0.1667, 0.1137], ["Si", 0.6667, 0.5, 0.1137], ["Si", 0.8333, 0.8333, 0.1137], ["Si", 0.6667, 1.0, 0.1137], ["Si", 0.8333, 0.3333, 0.1137], ["Si", 0.0, 0.6667, 0.1137], ["Si", 0.0, 0.1667, 0.1137], ["C", 0.1667, 0.6667, 0.128], ["C", 0.3333, 0.0, 0.128], ["C", 0.1667, 0.1667, 0.128], ["C", 0.3333, 0.5, 0.128], ["C", 0.5, 0.8333, 0.128], ["C", 0.5, 0.3333, 0.128], ["C", 0.6667, 0.6667, 0.128], ["C", 0.8333, 0.0, 0.128], ["C", 0.6667, 0.1667, 0.128], ["C", 0.8333, 0.5, 0.128], ["C", 0.0, 0.8333, 0.128], ["C", 0.0, 0.3333, 0.128], ["Si", 0.1667, 0.6667, 0.1706], ["Si", 0.3333, 0.0, 0.1706], ["Si", 0.1667, 0.1667, 0.1706], ["Si", 0.3333, 0.5, 0.1706], ["Si", 0.5, 0.8333, 0.1706], ["Si", 0.5, 0.3333, 0.1706], ["Si", 0.6667, 0.6667, 0.1706], ["Si", 0.8333, 0.0, 0.1706], ["Si", 0.6667, 0.1667, 0.1706], ["Si", 0.8333, 0.5, 0.1706], ["Si", 0.0, 0.8333, 0.1706], ["Si", 0.0, 0.3333, 0.1706], ["C", 1.0, 0.5, 0.1847], ["C", 0.1667, 0.8333, 0.1847], ["C", 0.0, 0.0, 0.1847], ["C", 0.1667, 0.3333, 0.1847], ["C", 0.3333, 0.6667, 0.1847], ["C", 0.3333, 0.1667, 0.1847], ["C", 0.5, 0.5, 0.1847], ["C", 0.6667, 0.8333, 0.1847], ["C", 0.5, 1.0, 0.1847], ["C", 0.6667, 0.3333, 0.1847], ["C", 0.8333, 0.6667, 0.1847], ["C", 0.8333, 0.1667, 0.1847], ["Si", 1.0, 0.5, 0.2275], ["Si", 0.1667, 0.8333, 0.2275], ["Si", 0.0, 0.0, 0.2275], ["Si", 0.1667, 0.3333, 0.2275], ["Si", 0.3333, 0.6667, 0.2275], ["Si", 0.3333, 0.1667, 0.2275], ["Si", 0.5, 0.5, 0.2275], ["Si", 0.6667, 0.8333, 0.2275], ["Si", 0.5, 1.0, 0.2275], ["Si", 0.6667, 0.3333, 0.2275], ["Si", 0.8333, 0.6667, 0.2275], ["Si", 0.8333, 0.1667, 0.2275], ["C", 0.1667, 0.6667, 0.2417], ["C", 0.3333, 0.0, 0.2417], ["C", 0.1667, 0.1667, 0.2417], ["C", 0.3333, 0.5, 0.2417], ["C", 0.5, 0.8333, 0.2417], ["C", 0.5, 0.3333, 0.2417], ["C", 0.6667, 0.6667, 0.2417], ["C", 0.8333, 0.0, 0.2417], ["C", 0.6667, 0.1667, 0.2417], ["C", 0.8333, 0.5, 0.2417], ["C", 0.0, 0.8333, 0.2417], ["C", 0.0, 0.3333, 0.2417], ["H", 0.1667, 0.6667, 0.2659], ["H", 0.3333, 0.0, 0.2659], ["H", 0.1667, 0.1667, 0.2659], ["H", 0.3333, 0.5, 0.2659], ["H", 0.5, 0.8333, 0.2659], ["H", 0.5, 0.3333, 0.2659], ["H", 0.6667, 0.6667, 0.2659], ["H", 0.8333, 0.0, 0.2659], ["H", 0.6667, 0.1667, 0.2659], ["H", 0.8333, 0.5, 0.2659], ["H", 0.0, 0.8333, 0.2659], ["H", 0.0, 0.3333, 0.2659], ["O", 0.5283, 0.2731, 0.9028], ["Y", 0.5213, 0.4456, 0.8677], ["Y", 0.8307, 0.8083, 0.9303], ["O", 0.7294, 0.6092, 0.8258], ["Ta", 0.4691, 0.151, 0.6817], ["Ta", 0.8576, 0.657, 0.7936], ["O", 0.9769, 0.9773, 0.9613], ["Ta", 0.6632, 0.8678, 0.8603], ["O", 0.1862, 0.8553, 0.9624], ["O", 0.4136, 0.8955, 0.7734], ["O", 0.131, 0.4894, 0.9133], ["Ta", 0.1071, 0.8328, 0.7027], ["O", 0.726, 0.9271, 0.9062], ["O", 0.312, 0.3112, 0.8513], ["O", 0.5519, 0.0352, 0.9047], ["O", 0.1495, 0.3777, 0.6594], ["O", 0.1747, 0.1883, 0.7358], ["O", 0.7854, 0.7185, 0.7623], ["O", 0.1774, 0.5329, 0.8396], ["O", 0.6627, 0.3378, 0.6545], ["Y", 0.2974, 0.6752, 0.7472], ["O", 0.3621, 0.1913, 0.9604], ["O", 0.6931, 0.8331, 0.7054], ["O", 0.9308, 0.6483, 0.7052], ["O", 0.3351, 0.4809, 0.7698], ["O", 0.6373, 0.555, 0.7034], ["O", 0.6024, 0.2896, 0.709], ["O", 0.4727, 0.4988, 0.9644], ["O", 0.7325, 0.0678, 0.8573], ["Ta", 0.6824, 0.0378, 0.9333], ["O", 0.9902, 0.005, 0.6549], ["O", 0.4192, 0.6093, 0.7141], ["Ta", 0.5989, 0.9198, 0.7905], ["O", 0.2716, 0.7891, 0.905], ["O", 0.8602, 0.6686, 0.9621], ["O", 0.9782, 0.4975, 0.6552], ["O", 0.6391, 0.1588, 0.7837], ["O", 0.9932, 0.9234, 0.7078], ["Ta", 0.1837, 0.1914, 0.8817], ["O", 0.3187, 0.6676, 0.9624], ["Y", 0.9197, 0.1466, 0.8232], ["O", 0.1478, 0.8348, 0.6587], ["O", 0.008, 0.3447, 0.7857], ["O", 0.0524, 0.1985, 0.912], ["O", 0.9739, 0.7372, 0.9012], ["O", 0.3508, 0.3739, 0.9091], ["O", 0.1549, 0.3407, 0.9643], ["O", 0.0258, 0.0924, 0.8563], ["O", 0.8403, 0.1641, 0.9646], ["O", 0.5702, 0.4017, 0.7758], ["Ta", 0.522, 0.2353, 0.7963], ["O", 0.0289, 0.8504, 0.7909], ["O", 0.807, 0.6307, 0.6543], ["Y", 0.3843, 0.5881, 0.9246], ["O", 0.871, 0.4965, 0.7817], ["O", 0.7895, 0.0469, 0.7726], ["Ta", 0.8726, 0.6646, 0.865], ["O", 0.8271, 0.1308, 0.6571], ["Y", 0.3484, 0.0069, 0.9264], ["Ta", 0.1638, 0.3093, 0.7621], ["O", 0.2266, 0.0544, 0.8939], ["Ta", 0.071, 0.4586, 0.6898], ["O", 0.4847, 0.7008, 0.8773], ["Ta", 0.2318, 0.8827, 0.7897], ["Y", 0.693, 0.2396, 0.8737], ["O", 0.8732, 0.3859, 0.7048], ["O", 0.8816, 0.3403, 0.838], ["Ta", 0.0252, 0.4928, 0.8147], ["O", 0.5059, 0.5133, 0.6537], ["O", 0.5231, 0.0142, 0.9621], ["Ta", 0.8506, 0.9936, 0.6844], ["O", 0.3332, 0.0958, 0.7853], ["O", 0.9846, 0.4679, 0.9637], ["O", 0.318, 0.0109, 0.7028], ["O", 0.0766, 0.1493, 0.7897], ["O", 0.5543, 0.2743, 0.8373], ["O", 0.5096, 0.0299, 0.6565], ["O", 0.546, 0.7598, 0.7677], ["Y", 0.5565, 0.5696, 0.7495], ["O", 0.7463, 0.8947, 0.8194], ["Y", 0.0843, 0.6627, 0.9341], ["Y", 0.956, 0.9737, 0.7557], ["O", 0.3566, 0.1946, 0.6555], ["Ta", 0.5197, 0.3785, 0.9361], ["Y", 0.8316, 0.262, 0.7485], ["O", 0.9897, 0.6514, 0.8335], ["Y", 0.3059, 0.7471, 0.8593], ["O", 0.1649, 0.6654, 0.7875], ["O", 0.8158, 0.2334, 0.9149], ["O", 0.6193, 0.5636, 0.9161], ["O", 0.1649, 0.8264, 0.7427], ["O", 0.0993, 0.4041, 0.7311], ["O", 0.5065, 0.8566, 0.8305], ["Ta", 0.7642, 0.4926, 0.6875], ["O", 0.6537, 0.3586, 0.9627], ["O", 0.6857, 0.837, 0.6528], ["O", 0.7771, 0.773, 0.8712], ["O", 0.7602, 0.4786, 0.8759], ["Ta", 0.5406, 0.6685, 0.6807], ["O", 0.2656, 0.8896, 0.8298], ["O", 0.1822, 0.6498, 0.7006], ["Ta", 0.0127, 0.3184, 0.9348], ["O", 0.8904, 0.1179, 0.717], ["O", 0.3942, 0.6859, 0.6565], ["O", 0.6667, 0.8567, 0.9607]]}, "structure_after_r2scan": {"lattice_angstrom": [[9.228, 5.328, 0.0], [-9.228, 5.328, 0.0], [0.0, 0.0, 44.277]], "sites_fractional": [["Si", 0.9939, 0.4987, 0.6184], ["Si", 0.1623, 0.8314, 0.6222], ["Si", 0.9996, 0.9989, 0.6184], ["Si", 0.1629, 0.3416, 0.6213], ["Si", 0.3452, 0.6701, 0.6212], ["Si", 0.334, 0.1707, 0.619], ["Si", 0.4986, 0.4993, 0.6172], ["Si", 0.6701, 0.8351, 0.6168], ["Si", 0.5007, 0.0037, 0.6196], ["Si", 0.6663, 0.3339, 0.6179], ["Si", 0.8269, 0.6599, 0.6188], ["Si", 0.8324, 0.1606, 0.6203], ["C", 0.17, 0.6669, 0.608], ["C", 0.3303, 0.9994, 0.6064], ["C", 0.1662, 0.1716, 0.6069], ["C", 0.3316, 0.5001, 0.6051], ["C", 0.5026, 0.8383, 0.6052], ["C", 0.4999, 0.3334, 0.604], ["C", 0.6652, 0.6663, 0.6037], ["C", 0.8353, 0.0002, 0.6037], ["C", 0.6683, 0.1668, 0.6055], ["C", 0.8313, 0.499, 0.6034], ["C", 0.9975, 0.8302, 0.6058], ["C", 0.9955, 0.3316, 0.6055], ["Si", 0.168, 0.667, 0.5634], ["Si", 0.3323, 0.9993, 0.5629], ["Si", 0.1668, 0.1683, 0.5629], ["Si", 0.3323, 0.4998, 0.5624], ["Si", 0.5, 0.8342, 0.5623], ["Si", 0.4999, 0.3333, 0.5617], ["Si", 0.6667, 0.6666, 0.5616], ["Si", 0.8337, 0.0003, 0.5616], ["Si", 0.6675, 0.1666, 0.5624], ["Si", 0.8327, 0.4996, 0.5615], ["Si", 0.9994, 0.8323, 0.5626], ["Si", 0.9989, 0.3325, 0.5625], ["C", 0.1667, 0.5, 0.548], ["C", 0.3333, 0.8333, 0.548], ["C", 0.1667, 1.0, 0.548], ["C", 0.3333, 0.3333, 0.548], ["C", 0.5, 0.6667, 0.548], ["C", 0.5, 0.1667, 0.548], ["C", 0.6667, 0.5, 0.548], ["C", 0.8333, 0.8333, 0.548], ["C", 0.6667, 1.0, 0.548], ["C", 0.8333, 0.3333, 0.548], ["C", 0.0, 0.6667, 0.548], ["C", 0.0, 0.1667, 0.548], ["Si", 0.1667, 0.5, 0.5052], ["Si", 0.3333, 0.8333, 0.5052], ["Si", 0.1667, 1.0, 0.5052], ["Si", 0.3333, 0.3333, 0.5052], ["Si", 0.5, 0.6667, 0.5052], ["Si", 0.5, 0.1667, 0.5052], ["Si", 0.6667, 0.5, 0.5052], ["Si", 0.8333, 0.8333, 0.5052], ["Si", 0.6667, 1.0, 0.5052], ["Si", 0.8333, 0.3333, 0.5052], ["Si", 0.0, 0.6667, 0.5052], ["Si", 0.0, 0.1667, 0.5052], ["C", 0.1667, 0.6667, 0.491], ["C", 0.3333, 0.0, 0.491], ["C", 0.1667, 0.1667, 0.491], ["C", 0.3333, 0.5, 0.491], ["C", 0.5, 0.8333, 0.491], ["C", 0.5, 0.3333, 0.491], ["C", 0.6667, 0.6667, 0.491], ["C", 0.8333, 0.0, 0.491], ["C", 0.6667, 0.1667, 0.491], ["C", 0.8333, 0.5, 0.491], ["C", 0.0, 0.8333, 0.491], ["C", 0.0, 0.3333, 0.491], ["Si", 0.1667, 0.6667, 0.4483], ["Si", 0.3333, 0.0, 0.4483], ["Si", 0.1667, 0.1667, 0.4483], ["Si", 0.3333, 0.5, 0.4483], ["Si", 0.5, 0.8333, 0.4483], ["Si", 0.5, 0.3333, 0.4483], ["Si", 0.6667, 0.6667, 0.4483], ["Si", 0.8333, 0.0, 0.4483], ["Si", 0.6667, 0.1667, 0.4483], ["Si", 0.8333, 0.5, 0.4483], ["Si", 0.0, 0.8333, 0.4483], ["Si", 0.0, 0.3333, 0.4483], ["C", 1.0, 0.5, 0.4342], ["C", 0.1667, 0.8333, 0.4342], ["C", 0.0, 0.0, 0.4342], ["C", 0.1667, 0.3333, 0.4342], ["C", 0.3333, 0.6667, 0.4342], ["C", 0.3333, 0.1667, 0.4342], ["C", 0.5, 0.5, 0.4342], ["C", 0.6667, 0.8333, 0.4342], ["C", 0.5, 1.0, 0.4342], ["C", 0.6667, 0.3333, 0.4342], ["C", 0.8333, 0.6667, 0.4342], ["C", 0.8333, 0.1667, 0.4342], ["Si", 1.0, 0.5, 0.3915], ["Si", 0.1667, 0.8333, 0.3915], ["Si", 0.0, 0.0, 0.3915], ["Si", 0.1667, 0.3333, 0.3915], ["Si", 0.3333, 0.6667, 0.3915], ["Si", 0.3333, 0.1667, 0.3915], ["Si", 0.5, 0.5, 0.3915], ["Si", 0.6667, 0.8333, 0.3915], ["Si", 0.5, 1.0, 0.3915], ["Si", 0.6667, 0.3333, 0.3915], ["Si", 0.8333, 0.6667, 0.3915], ["Si", 0.8333, 0.1667, 0.3915], ["C", 0.1667, 0.6667, 0.3772], ["C", 0.3333, 0.0, 0.3772], ["C", 0.1667, 0.1667, 0.3772], ["C", 0.3333, 0.5, 0.3772], ["C", 0.5, 0.8333, 0.3772], ["C", 0.5, 0.3333, 0.3772], ["C", 0.6667, 0.6667, 0.3772], ["C", 0.8333, 0.0, 0.3772], ["C", 0.6667, 0.1667, 0.3772], ["C", 0.8333, 0.5, 0.3772], ["C", 0.0, 0.8333, 0.3772], ["C", 0.0, 0.3333, 0.3772], ["H", 0.1667, 0.6667, 0.3531], ["H", 0.3333, 0.0, 0.3531], ["H", 0.1667, 0.1667, 0.3531], ["H", 0.3333, 0.5, 0.3531], ["H", 0.5, 0.8333, 0.3531], ["H", 0.5, 0.3333, 0.3531], ["H", 0.6667, 0.6667, 0.3531], ["H", 0.8333, 0.0, 0.3531], ["H", 0.6667, 0.1667, 0.3531], ["H", 0.8333, 0.5, 0.3531], ["H", 0.0, 0.8333, 0.3531], ["H", 0.0, 0.3333, 0.3531], ["Si", 0.9949, 0.49, 0.0004], ["Si", 0.1697, 0.8372, 0.9992], ["Si", 0.9952, 0.9928, 0.9972], ["Si", 0.1654, 0.3311, 0.0005], ["Si", 0.3286, 0.6646, 0.9989], ["Si", 0.3368, 0.1686, 0.9983], ["Si", 0.495, 0.4988, 0.0011], ["Si", 0.6657, 0.8343, 0.9988], ["Si", 0.5039, 0.0003, 0.9997], ["Si", 0.6659, 0.3362, 0.0003], ["Si", 0.8399, 0.6651, 0.9988], ["Si", 0.8348, 0.1631, 0.002], ["C", 0.1624, 0.6644, 0.013], ["C", 0.3374, 0.0024, 0.0131], ["C", 0.166, 0.1629, 0.012], ["C", 0.3302, 0.4997, 0.0145], ["C", 0.4982, 0.8313, 0.0134], ["C", 0.4989, 0.3337, 0.0146], ["C", 0.6683, 0.6666, 0.0121], ["C", 0.8322, 0.9963, 0.0144], ["C", 0.6682, 0.1684, 0.0136], ["C", 0.8333, 0.4977, 0.0143], ["C", 0.0022, 0.8332, 0.0139], ["C", 0.9998, 0.3293, 0.0154], ["Si", 0.1655, 0.6662, 0.0562], ["Si", 0.334, 0.0006, 0.0563], ["Si", 0.1663, 0.1653, 0.0558], ["Si", 0.3324, 0.5, 0.0569], ["Si", 0.4996, 0.8328, 0.0564], ["Si", 0.4994, 0.333, 0.0569], ["Si", 0.6674, 0.6672, 0.056], ["Si", 0.8333, 0.9988, 0.0567], ["Si", 0.6667, 0.1671, 0.0567], ["Si", 0.8334, 0.4998, 0.0568], ["Si", 0.0004, 0.8334, 0.0563], ["Si", 0.0, 0.3326, 0.0574], ["C", 0.1667, 0.5, 0.071], ["C", 0.3333, 0.8333, 0.071], ["C", 0.1667, 1.0, 0.071], ["C", 0.3333, 0.3333, 0.071], ["C", 0.5, 0.6667, 0.071], ["C", 0.5, 0.1667, 0.071], ["C", 0.6667, 0.5, 0.071], ["C", 0.8333, 0.8333, 0.071], ["C", 0.6667, 1.0, 0.071], ["C", 0.8333, 0.3333, 0.071], ["C", 0.0, 0.6667, 0.071], ["C", 0.0, 0.1667, 0.071], ["Si", 0.1667, 0.5, 0.1137], ["Si", 0.3333, 0.8333, 0.1137], ["Si", 0.1667, 1.0, 0.1137], ["Si", 0.3333, 0.3333, 0.1137], ["Si", 0.5, 0.6667, 0.1137], ["Si", 0.5, 0.1667, 0.1137], ["Si", 0.6667, 0.5, 0.1137], ["Si", 0.8333, 0.8333, 0.1137], ["Si", 0.6667, 1.0, 0.1137], ["Si", 0.8333, 0.3333, 0.1137], ["Si", 0.0, 0.6667, 0.1137], ["Si", 0.0, 0.1667, 0.1137], ["C", 0.1667, 0.6667, 0.128], ["C", 0.3333, 0.0, 0.128], ["C", 0.1667, 0.1667, 0.128], ["C", 0.3333, 0.5, 0.128], ["C", 0.5, 0.8333, 0.128], ["C", 0.5, 0.3333, 0.128], ["C", 0.6667, 0.6667, 0.128], ["C", 0.8333, 0.0, 0.128], ["C", 0.6667, 0.1667, 0.128], ["C", 0.8333, 0.5, 0.128], ["C", 0.0, 0.8333, 0.128], ["C", 0.0, 0.3333, 0.128], ["Si", 0.1667, 0.6667, 0.1706], ["Si", 0.3333, 0.0, 0.1706], ["Si", 0.1667, 0.1667, 0.1706], ["Si", 0.3333, 0.5, 0.1706], ["Si", 0.5, 0.8333, 0.1706], ["Si", 0.5, 0.3333, 0.1706], ["Si", 0.6667, 0.6667, 0.1706], ["Si", 0.8333, 0.0, 0.1706], ["Si", 0.6667, 0.1667, 0.1706], ["Si", 0.8333, 0.5, 0.1706], ["Si", 0.0, 0.8333, 0.1706], ["Si", 0.0, 0.3333, 0.1706], ["C", 1.0, 0.5, 0.1847], ["C", 0.1667, 0.8333, 0.1847], ["C", 0.0, 0.0, 0.1847], ["C", 0.1667, 0.3333, 0.1847], ["C", 0.3333, 0.6667, 0.1847], ["C", 0.3333, 0.1667, 0.1847], ["C", 0.5, 0.5, 0.1847], ["C", 0.6667, 0.8333, 0.1847], ["C", 0.5, 1.0, 0.1847], ["C", 0.6667, 0.3333, 0.1847], ["C", 0.8333, 0.6667, 0.1847], ["C", 0.8333, 0.1667, 0.1847], ["Si", 1.0, 0.5, 0.2275], ["Si", 0.1667, 0.8333, 0.2275], ["Si", 0.0, 0.0, 0.2275], ["Si", 0.1667, 0.3333, 0.2275], ["Si", 0.3333, 0.6667, 0.2275], ["Si", 0.3333, 0.1667, 0.2275], ["Si", 0.5, 0.5, 0.2275], ["Si", 0.6667, 0.8333, 0.2275], ["Si", 0.5, 1.0, 0.2275], ["Si", 0.6667, 0.3333, 0.2275], ["Si", 0.8333, 0.6667, 0.2275], ["Si", 0.8333, 0.1667, 0.2275], ["C", 0.1667, 0.6667, 0.2417], ["C", 0.3333, 0.0, 0.2417], ["C", 0.1667, 0.1667, 0.2417], ["C", 0.3333, 0.5, 0.2417], ["C", 0.5, 0.8333, 0.2417], ["C", 0.5, 0.3333, 0.2417], ["C", 0.6667, 0.6667, 0.2417], ["C", 0.8333, 0.0, 0.2417], ["C", 0.6667, 0.1667, 0.2417], ["C", 0.8333, 0.5, 0.2417], ["C", 0.0, 0.8333, 0.2417], ["C", 0.0, 0.3333, 0.2417], ["H", 0.1667, 0.6667, 0.2659], ["H", 0.3333, 0.0, 0.2659], ["H", 0.1667, 0.1667, 0.2659], ["H", 0.3333, 0.5, 0.2659], ["H", 0.5, 0.8333, 0.2659], ["H", 0.5, 0.3333, 0.2659], ["H", 0.6667, 0.6667, 0.2659], ["H", 0.8333, 0.0, 0.2659], ["H", 0.6667, 0.1667, 0.2659], ["H", 0.8333, 0.5, 0.2659], ["H", 0.0, 0.8333, 0.2659], ["H", 0.0, 0.3333, 0.2659], ["O", 0.5207, 0.2446, 0.9046], ["Y", 0.5154, 0.4156, 0.8679], ["Y", 0.8344, 0.7966, 0.9295], ["O", 0.695, 0.5634, 0.829], ["Ta", 0.467, 0.1451, 0.6823], ["Ta", 0.7982, 0.5851, 0.7927], ["O", 0.9727, 0.9695, 0.9611], ["Ta", 0.6518, 0.8365, 0.8615], ["O", 0.1872, 0.8515, 0.9622], ["O", 0.3817, 0.8467, 0.7776], ["O", 0.1276, 0.4816, 0.9126], ["Ta", 0.1101, 0.8258, 0.7033], ["O", 0.7239, 0.908, 0.9062], ["O", 0.3101, 0.2867, 0.8495], ["O", 0.5488, 0.0098, 0.9043], ["O", 0.1479, 0.3724, 0.658], ["O", 0.2875, 0.2554, 0.7325], ["O", 0.7242, 0.6443, 0.7614], ["O", 0.1577, 0.4983, 0.8374], ["O", 0.6573, 0.3313, 0.6552], ["Y", 0.2725, 0.6356, 0.7477], ["O", 0.3617, 0.1823, 0.9608], ["O", 0.7103, 0.8265, 0.7069], ["O", 0.9244, 0.6454, 0.7057], ["O", 0.2766, 0.4335, 0.7717], ["O", 0.625, 0.5343, 0.7032], ["O", 0.603, 0.2763, 0.7109], ["O", 0.4716, 0.4861, 0.9642], ["O", 0.7271, 0.035, 0.856], ["Ta", 0.6795, 0.0198, 0.9338], ["O", 0.9925, 0.9972, 0.6554], ["O", 0.418, 0.601, 0.7136], ["Ta", 0.5596, 0.8562, 0.7915], ["O", 0.2658, 0.7824, 0.9045], ["O", 0.8603, 0.6625, 0.9624], ["O", 0.965, 0.4885, 0.6551], ["O", 0.605, 0.1374, 0.7825], ["O", 0.004, 0.9231, 0.7101], ["Ta", 0.1748, 0.1738, 0.8795], ["O", 0.3179, 0.6597, 0.9622], ["Y", 0.897, 0.1011, 0.8179], ["O", 0.1461, 0.8295, 0.6591], ["O", 0.9811, 0.2985, 0.7823], ["O", 0.0504, 0.1953, 0.9093], ["O", 0.9657, 0.7073, 0.8996], ["O", 0.3475, 0.3533, 0.9079], ["O", 0.1531, 0.3334, 0.9633], ["O", 0.0234, 0.0795, 0.852], ["O", 0.8404, 0.1564, 0.9645], ["O", 0.5459, 0.3746, 0.7835], ["Ta", 0.4837, 0.1929, 0.7995], ["O", 0.9739, 0.7763, 0.788], ["O", 0.8014, 0.6257, 0.6549], ["Y", 0.3782, 0.5635, 0.9262], ["O", 0.8322, 0.4378, 0.7791], ["O", 0.7334, 0.9957, 0.7703], ["Ta", 0.8592, 0.6306, 0.8641], ["O", 0.8331, 0.1312, 0.6576], ["Y", 0.3494, 0.9996, 0.9251], ["Ta", 0.1437, 0.2631, 0.7527], ["O", 0.208, 0.0343, 0.8942], ["Ta", 0.0652, 0.4494, 0.688], ["O", 0.4757, 0.6762, 0.8802], ["Ta", 0.1869, 0.834, 0.7898], ["Y", 0.6883, 0.2081, 0.8727], ["O", 0.872, 0.3809, 0.7058], ["O", 0.8637, 0.2946, 0.8353], ["Ta", 0.0062, 0.4497, 0.812], ["O", 0.5014, 0.5057, 0.6539], ["O", 0.5246, 0.0083, 0.9621], ["Ta", 0.8568, 0.9923, 0.6838], ["O", 0.2939, 0.0464, 0.7891], ["O", 0.9832, 0.4597, 0.9634], ["O", 0.32, 0.0012, 0.7036], ["O", 0.0337, 0.0847, 0.7747], ["O", 0.5317, 0.2226, 0.84], ["O", 0.5081, 0.0248, 0.6571], ["O", 0.5054, 0.6924, 0.77], ["Y", 0.4889, 0.4801, 0.7474], ["O", 0.7223, 0.8524, 0.8179], ["Y", 0.0862, 0.6568, 0.9346], ["Y", 0.8621, 0.8871, 0.7519], ["O", 0.3517, 0.1856, 0.6562], ["Ta", 0.5199, 0.3615, 0.9365], ["Y", 0.7945, 0.239, 0.7499], ["O", 0.9474, 0.5902, 0.8304], ["Y", 0.2863, 0.7066, 0.8611], ["O", 0.1244, 0.6184, 0.7841], ["O", 0.8104, 0.2146, 0.9147], ["O", 0.6183, 0.5433, 0.9159], ["O", 0.164, 0.8079, 0.7425], ["O", 0.1045, 0.3858, 0.7255], ["O", 0.4871, 0.8208, 0.8333], ["Ta", 0.7643, 0.4853, 0.6879], ["O", 0.6554, 0.3502, 0.9632], ["O", 0.6849, 0.8364, 0.6542], ["O", 0.7749, 0.7524, 0.8707], ["O", 0.7514, 0.4461, 0.8768], ["Ta", 0.5437, 0.6595, 0.6814], ["O", 0.2178, 0.8243, 0.8299], ["O", 0.1735, 0.6391, 0.7], ["Ta", 0.0084, 0.3092, 0.934], ["O", 0.9039, 0.1083, 0.7186], ["O", 0.3969, 0.6804, 0.6569], ["O", 0.6654, 0.8484, 0.9611]]}, "definitions": "The barrier for holes is the channel's valence edge less the insulator's, and that for electrons is the insulator's conduction edge less the channel's. By our own rule, the glass's valence edge passes over one filled level for every 20 anions, which in oxides usually puts it 0.2 to 0.7 eV under the highest, and with nitrogen can put it further. Its conduction edge passes over up to as many empty levels that are spread over fewer than ten atoms.", "run_times": ["r²SCAN and HSE06 on the channel's crystal (8 atoms): 8 s on 16 vCPUs (Intel Xeon).", "melt, quench and vibrations of the glass with PET-MAD, 6 runs (99 atoms): 1,060 to 2,200 s each on 4 vCPUs (AMD EPYC, Intel Xeon).", "r²SCAN relaxation of the glass in the DFT code, 6 runs (99 atoms): 220 to 513 s each on 16 vCPUs (AMD EPYC, Intel Xeon).", "levels of the glass in the DFT code, once with HSE06 and twice with dielectric-dependent PBE0, 6 runs (99 atoms): 176 to 459 s each on 16 vCPUs (AMD EPYC, Intel Xeon).", "melt and quench of the insulator on the channel with PET-MAD, 10 runs (273 atoms): 1,175 to 2,125 s each on 16 vCPUs (AMD EPYC, Intel Xeon).", "r²SCAN relaxation of the stack in the DFT code, 10 runs (369 atoms): 215 to 579 s each on 16 vCPUs (AMD EPYC, Intel Xeon)."]}